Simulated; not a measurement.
{"formula": "Sr2LaIrO6", "space_group": "R-3", "property": "plasma frequency and Fermi velocity", "method": {"name": "r²SCAN", "program": "The DFT code and BoltzTraP2 26.3.1", "known_error": "In our tests on 28 metals, its plasma frequencies missed the measured ones by 13% in the median and were mostly too high, most of all in the magnets Fe and FeSn, at 1.7 and 2.6 times the measured."}, "notes": ["BoltzTraP2 interpolated the bands from 690 irreducible k-points. The sums over the Fermi surface are at 300 K, without spin–orbit coupling. The plasma frequency is Drude's, unscreened. All electrons are taken to have one mean free path λ, which isn't calculated. Correlations that make electrons heavier are left out.", "These are the figures of the magnetic order that is given, and can change much with that order.", "The remaining notes are on the crystal's structure and ground state.", "Without a U, r²SCAN can turn an insulating oxide or halide with moments into a metal.", "The magnetic orders were compared without spin–orbit coupling, which is strong on Ir, and can change which is lowest.", "r²SCAN can give a metal moments that are too large, or that the real one lacks, and can choose the wrong order."], "caution": "Some of these results are doubtful; see the notes after them.", "structure": {"cell": {"a": 6.058, "c": 13.977}, "sites": [["Sr", "6c", 0, 0, 0.2637], ["La", "3a", 0, 0, 0], ["Ir", "3b", 0, 0, 0.5], ["O", "18f", 0.0402, 0.4351, 0.2467]], "relaxed_in": "r²SCAN", "starting_structure": "a calculated one, made by putting other elements into a structure from the Materials Project or the Crystallography Open Database and relaxing it with the learned potential PET-OMat"}, "values": {"plasma_frequency_eV": 0.65, "rms_fermi_velocity_1e5_m_per_s": 1.2, "resistivity_times_mean_free_path_1e-16_ohm_m2": 158, "lowest_plasma_frequency_eV": 0.59, "highest_plasma_frequency_eV": 0.75, "resistivity_times_mean_free_path_along_best_axis_1e-16_ohm_m2": 121, "resistivity_times_mean_free_path_along_worst_axis_1e-16_ohm_m2": 186, "spin_polarisation_of_current_percent": -100}, "ground_state": {"method": "r²SCAN", "program": "dft", "energy_above_hull_meV_per_atom": 40, "magnetic_order": "ferromagnetic"}, "notes_on_the_results": {"notes": ["The plasma frequency is 0.59 eV in the ab plane and 0.75 along c, with a root mean square of 0.65.", "The resistivity times λ is 186 × 10⁻¹⁶ Ω m² in the ab plane and 121 along c, with a harmonic mean of 158.", "The mean plasma frequency is 0.00 eV for the majority spin and 0.65 eV for the minority spin, which add in squares. In these sums the two spins have 0.00 and 0.17 states per eV and atom. With one relaxation time, the current's spin polarisation is 100%, in favour of the minority spin.", "In this method it has few carriers, whose number rests on a slight overlap of the bands, so these figures are only rough.", "The remaining notes are on the crystal's structure and ground state.", "Another structure of this formula, one built by analogy with a form of Sr₂CeIrO₆, in space group P2_1/c, lies 6 meV per atom below the crystal.", "The Ir ions lie on a symmetry axis and, by a rough count from the net moment, may have their d level partly filled. Uniform strains that split it led to no clearly lower state, but no run started from a Jahn–Teller distortion that alternates from ion to ion. So r²SCAN could have missed a gap that needs such a distortion, or an order of the orbitals or charges.", "Spin–orbit coupling takes the ground state's density of states at the Fermi level from 0.17 to 0.20 per eV per atom.", "By the formula's charges, its Ir has four 5d electrons, and in an octahedron spin–orbit coupling usually leaves such an ion with no moment (J = 0). So the real crystal may well have no moments on Ir, and no order of them. In our tests K₂OsBr₆ and Ba₂YIrO₆ kept their moments even with the coupling, though both are really non-magnetic (Warzanowski et al., doi:10.1103/PhysRevB.108.125120, 2023; and Hammerath et al., arXiv:1707.06027, 2017)."]}, "run_times": {"this_property": ["r²SCAN single point with band energies, 5 runs (10 atoms, 768 k-points, spin-polarised): from 19 s (bands at 90 k-points) to 34 s (bands at 320 k-points) on 16 vCPUs (AMD EPYC), summing to 2.4 min.", "BoltzTraP2, band interpolation and Boltzmann transport, 3 runs (10 atoms, 4 bands): from 3 s (90 irreducible k-points) to 4 s (690 irreducible k-points) on 4 vCPUs (Intel Xeon), summing to 10 s.", "Together these used 39 vCPU-minutes."]}}